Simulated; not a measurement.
{"material": "Lu on AlSb(001)", "family": "semiconductors under one contact", "design": {"semiconductor": "AlSb", "face": "(001)", "contact": "Lu"}, "name": "Lu on AlSb(001)", "semiconductor": "AlSb", "semiconductor_face": "(001)", "contact": "Lu", "contact_structure": "hcp", "contact_space_group": "P6_3/mmc", "spin": "none, so any magnetic order is left out", "terminating_element": null, "segregated_element": null, "method": "Periodic cells of alternating semiconductor and contact, each with two interfaces and its own orientation of the contact, which takes the strain. The learned potential PET-MAD chose each cell's endings and arrangement. Our DFT code then relaxed all but the semiconductor's middle in r²SCAN (PAW, 480 eV). A barrier joins r²SCAN's Fermi level to the bulk's HSE06 band edges through the electrostatic potential in that middle, with spin–orbit coupling in the valence edge. It and the interface energy are means of the cell's two interfaces. The interface energy is against the bulk semiconductor and the strained contact, whose strain energy is the learned potential's, at the chemical potentials given, which are in the middle of any range that is left free, and against the pure element for any added atoms. That with no reservoir has each cell at the potentials that favour it least, of those that the two crystals allow. A relaxation has settled once its forces are under 0.12 eV/Å and the next step promises under 0.03 eV, or once they are under 0.35 eV/Å and two steps have gained under 0.03 eV.", "check_against_measurements": {"summary": "The calculated electron barriers were compared with 84 published values, for cleanly laid metals and a few silicides on 16 semiconductors, and their difference between two semiconductors under one contact was 0.42 eV off (root mean square), or 0.38 eV without two partly finished cases. Diamond, SiC, GaN and ZnO were then set aside, as their barriers had been 0.6 to 1.2 eV off in separate checks of changing the contact, and on the other eleven it was 0.30 eV off, against 0.58 eV for predicting none, with barriers that were 0.16 eV too low on average, and nearly 0.4 eV on ZnS, ZnTe and CdTe. The difference between two contacts on one III–V crystal was worse than predicting none, and so was that between two nitrides or other such compounds on Si or Ge. On Ge, counting a later comparison, six of the seven contacts that were calculated under 0.35 eV measure 0.49 to 0.60. The ordered alloys, InAs, GaSb, AlSb, AlP, BP, BAs, BeTe, CdSe, the polar faces of CdS, compound contacts on any of these but Si and Ge, hole barriers, interface energies and the effect of changing the face are unchecked.", "properties": {"electron barrier": {"bar": "missed, with an error in a change of 0.42 eV, against a bar of 0.40 and 1.50 for predicting no change, once two partly finished cases are counted", "least_change_taken_as_resolved": "0.45 eV"}}, "failed": {"a barrier's change between two contacts on one III–V crystal": "an error in a change of 0.22 eV, against a bar of 0.40 and 0.17 for predicting no change", "a barrier's change between two nitrides or other such compounds on Si or Ge": "an error in a change of 0.36 eV, against a bar of 0.40 and 0.26 for predicting no change"}}, "known_limit": "Where our DFT code holds a lanthanide's 4f shell in the core, it uses pslibrary's PAW files with an added f projector. That projector was set by agreement with VASP, so a repeat in VASP isn't wholly independent.", "notes": ["the 4f electrons of Lu are held in the core, as for a trivalent atom", "every interface is clean and at 0 K; the search lets the outer 3 to 4 Å of each crystal mix, which for a reactive metal can take up most or all of the contact, as that may be only 11 Å thick", "the search is short and can miss the lowest arrangement, and the barriers have no image lowering or band bending", "the k-mesh is shifted to leave out the zone's centre, so states at a band's very edge aren't sampled; a negative barrier means that the Fermi level lies in the band, and its size is rough", "VASP supplied the band edges' small steps from the k-mesh to the true extrema, and the spin–orbit shift"], "caution": "Some of these results are doubtful; see the notes after them.", "electron_barrier_eV": 0.83, "hole_barrier_eV": 0.74, "hse06_band_gap_eV": 1.57, "interface_energy_J_per_m2": -1.38, "interface_energy_with_no_reservoir_J_per_m2": -1.22, "values_are": "means over the cells", "cells_without_a_result": 0, "barrier_standard_error_eV": 0.12, "barrier_standard_error_is": "from these cells' scatter", "chemical_potentials_against_the_elements_eV": {"Al": -0.27, "Sb": -0.27, "Lu": 0.0}, "cells": [{"contact_face": "(10-10)", "contact_strains_percent": [6.3, -6.7], "area_angstrom2": 76.4, "formula": "Al32Lu39Sb38", "electron_barrier_eV": 1.04, "hole_barrier_eV": 0.53, "interface_energy_J_per_m2": -1.59, "rough_electron_barriers_at_the_semiconductors_upper_and_lower_faces_from_the_field_in_its_middle_eV": [1.15, 0.93], "k_mesh": [4, 2, 1], "largest_force_eV_per_angstrom": 0.063, "relaxation_settled": true, "thickest_mixed_layer_angstrom": 4.0, "contact_atoms": 39, "contact_atoms_over_3.6_angstrom_from_the_semiconductors": 12, "structure_from_the_learned_potential": {"lattice_angstrom": [[4.37, 4.37, 0.0], [-8.74, 8.74, 0.0], [-4.707, 3.21, 40.046]], "species": ["Lu", "Lu", "Lu", "Lu", "Sb", "Lu", "Lu", "Lu", "Sb", "Sb", "Lu", "Lu", "Lu", "Al", "Al", "Sb", "Sb", "Lu", "Lu", "Al", "Al", "Sb", "Sb", "Sb", "Sb", "Al", "Al", "Al", "Al", "Sb", "Sb", "Sb", "Sb", "Al", "Al", "Al", "Al", "Sb", "Sb", "Sb", "Sb", "Al", "Al", "Al", "Al", "Sb", "Sb", "Sb", "Sb", "Al", "Al", "Al", "Al", "Sb", "Sb", "Sb", "Sb", "Al", "Al", "Al", "Al", "Sb", "Sb", "Sb", "Sb", "Al", "Al", "Al", "Al", "Sb", "Sb", "Sb", "Sb", "Al", "Al", "Lu", "Lu", "Sb", "Sb", "Al", "Lu", "Lu", "Sb", "Al", "Lu", "Sb", "Lu", "Lu", "Sb", "Lu", "Lu", "Lu", "Lu", "Lu", "Lu", "Lu", "Lu", "Lu", "Lu", "Lu", "Lu", "Lu", "Lu", "Lu", "Lu", "Lu", "Lu", "Lu", "Lu"], "cartesian_positions_angstrom": [[-3.347, 11.593, -17.655], [-4.59, 6.134, -17.588], [2.096, 3.9, -17.463], [-1.259, 4.829, -17.255], [-2.09, 2.117, -15.959], [-3.73, 8.832, -15.396], [-0.45, 7.822, -15.338], [0.91, 1.234, -15.366], [-5.02, 11.486, -15.128], [-3.078, 5.981, -15.0], [-6.129, 6.928, -14.531], [-1.702, 3.919, -13.436], [1.991, 4.548, -13.4], [-1.955, 8.983, -12.9], [-3.858, 12.572, -12.815], [-0.111, 6.574, -12.6], [0.276, 2.101, -12.471], [-5.342, 9.884, -12.423], [-3.516, 6.601, -12.082], [-6.583, 6.771, -11.454], [2.099, 6.484, -10.983], [2.255, 4.027, -10.14], [-2.296, 8.71, -10.1], [-2.211, 4.588, -10.126], [-6.501, 8.893, -9.86], [0.04, 4.381, -8.594], [-0.034, 8.706, -8.566], [4.338, 4.403, -8.488], [-4.357, 8.74, -8.363], [-0.026, 2.231, -6.977], [0.007, 6.542, -6.997], [-4.363, 6.494, -6.948], [-4.358, 10.966, -6.922], [-2.185, 10.925, -5.408], [2.185, 2.185, -5.408], [-2.185, 2.185, -5.408], [-2.185, 6.555, -5.408], [-6.555, 8.74, -3.863], [2.185, 4.37, -3.863], [-2.185, 4.37, -3.863], [-2.185, 8.74, -3.863], [0.0, 8.74, -2.318], [-4.37, 8.74, -2.318], [0.0, 0.0, -2.318], [0.0, 4.37, -2.318], [-4.37, 6.555, -0.772], [-4.37, 10.925, -0.772], [0.0, 2.185, -0.772], [0.0, 6.555, -0.772], [-2.185, 2.185, 0.772], [-2.185, 6.555, 0.772], [-2.185, 10.925, 0.772], [2.185, 2.185, 0.772], [-2.185, 4.37, 2.318], [-2.185, 8.74, 2.318], [-6.555, 8.74, 2.318], [2.185, 4.37, 2.318], [0.0, 0.0, 3.863], [0.0, 4.37, 3.863], [-4.37, 4.37, 3.863], [-4.37, 8.74, 3.863], [0.0, 2.185, 5.408], [0.0, 6.555, 5.408], [-4.37, 6.555, 5.408], [-4.37, 10.925, 5.408], [-2.217, 10.956, 7.029], [2.218, 2.138, 6.891], [-2.214, 2.193, 6.951], [-2.178, 6.582, 6.971], [2.525, 4.313, 8.413], [-2.192, 8.707, 8.538], [-2.388, 4.355, 8.544], [-6.572, 8.863, 8.59], [0.09, 3.743, 9.232], [0.166, 1.048, 10.234], [-4.363, 9.021, 10.61], [-4.558, 4.775, 10.727], [0.193, 6.111, 10.832], [-6.682, 6.775, 11.445], [-2.418, 6.938, 11.403], [2.043, 3.93, 11.526], [-1.397, 3.168, 11.71], [-5.562, 10.411, 13.091], [-2.123, 8.912, 13.211], [-8.063, 8.736, 13.239], [-2.946, 5.04, 13.448], [-4.766, 7.402, 13.584], [-0.2, 6.59, 13.729], [2.608, 5.652, 14.207], [1.682, 2.936, 15.382], [-3.602, 10.418, 15.488], [-1.556, 3.849, 15.774], [-4.865, 4.891, 15.859], [0.646, 6.019, 16.828], [-0.284, 0.565, 16.782], [-2.661, 7.105, 16.433], [-5.912, 8.272, 16.62], [0.136, 3.312, 18.648], [-5.432, 10.979, 18.448], [-3.16, 4.409, 18.66], [-2.2, 9.854, 18.572], [-1.054, 6.613, 19.598], [2.33, 5.511, 19.582], [-4.319, 7.627, 19.606], [-7.469, 8.724, 19.724], [-1.574, 3.894, 21.725], [1.725, 2.751, 21.592], [-4.853, 4.967, 21.49], [-3.915, 10.354, 21.431]]}, "structure_relaxed_in_r2scan": {"lattice_angstrom": [[4.37, 4.37, 0.0], [-8.74, 8.74, 0.0], [-4.68, 3.186, 40.317]], "species": ["Lu", "Lu", "Lu", "Lu", "Sb", "Lu", "Lu", "Lu", "Sb", "Sb", "Lu", "Lu", "Lu", "Al", "Al", "Sb", "Sb", "Lu", "Lu", "Al", "Al", "Sb", "Sb", "Sb", "Sb", "Al", "Al", "Al", "Al", "Sb", "Sb", "Sb", "Sb", "Al", "Al", "Al", "Al", "Sb", "Sb", "Sb", "Sb", "Al", "Al", "Al", "Al", "Sb", "Sb", "Sb", "Sb", "Al", "Al", "Al", "Al", "Sb", "Sb", "Sb", "Sb", "Al", "Al", "Al", "Al", "Sb", "Sb", "Sb", "Sb", "Al", "Al", "Al", "Al", "Sb", "Sb", "Sb", "Sb", "Al", "Al", "Lu", "Lu", "Sb", "Sb", "Al", "Lu", "Lu", "Sb", "Al", "Lu", "Sb", "Lu", "Lu", "Sb", "Lu", "Lu", "Lu", "Lu", "Lu", "Lu", "Lu", "Lu", "Lu", "Lu", "Lu", "Lu", "Lu", "Lu", "Lu", "Lu", "Lu", "Lu", "Lu", "Lu"], "cartesian_positions_angstrom": [[-3.328, 11.562, -17.633], [-4.571, 6.162, -17.614], [2.071, 3.862, -17.42], [-1.32, 4.851, -17.29], [-2.008, 2.14, -16.03], [-3.669, 8.86, -15.404], [-0.396, 7.774, -15.417], [0.967, 1.205, -15.352], [-4.986, 11.483, -15.076], [-3.083, 5.976, -14.97], [-6.055, 6.948, -14.476], [-1.64, 3.883, -13.507], [2.01, 4.546, -13.406], [-1.878, 8.95, -12.942], [-3.836, 12.527, -12.763], [-0.09, 6.563, -12.662], [0.288, 2.052, -12.474], [-5.305, 9.809, -12.417], [-3.428, 6.618, -12.07], [-6.479, 6.76, -11.462], [2.068, 6.487, -10.993], [2.243, 4.034, -10.138], [-2.316, 8.737, -10.094], [-2.221, 4.57, -10.125], [-6.512, 8.886, -9.843], [0.037, 4.404, -8.589], [-0.046, 8.709, -8.564], [4.326, 4.398, -8.482], [-4.367, 8.734, -8.359], [-0.023, 2.235, -6.973], [-0.003, 6.551, -6.98], [-4.368, 6.49, -6.94], [-4.36, 10.965, -6.915], [-2.185, 10.925, -5.408], [2.185, 2.185, -5.408], [-2.185, 2.185, -5.408], [-2.185, 6.555, -5.408], [-6.555, 8.74, -3.863], [2.185, 4.37, -3.863], [-2.185, 4.37, -3.863], [-2.185, 8.74, -3.863], [0.0, 8.74, -2.318], [-4.37, 8.74, -2.318], [0.0, 0.0, -2.318], [0.0, 4.37, -2.318], [-4.37, 6.555, -0.772], [-4.37, 10.925, -0.772], [0.0, 2.185, -0.772], [0.0, 6.555, -0.772], [-2.185, 2.185, 0.772], [-2.185, 6.555, 0.772], [-2.185, 10.925, 0.772], [2.185, 2.185, 0.772], [-2.185, 4.37, 2.318], [-2.185, 8.74, 2.318], [-6.555, 8.74, 2.318], [2.185, 4.37, 2.318], [0.0, 0.0, 3.863], [0.0, 4.37, 3.863], [-4.37, 4.37, 3.863], [-4.37, 8.74, 3.863], [0.0, 2.185, 5.408], [0.0, 6.555, 5.408], [-4.37, 6.555, 5.408], [-4.37, 10.925, 5.408], [-2.213, 11.004, 7.004], [2.221, 2.149, 6.883], [-2.216, 2.206, 6.954], [-2.176, 6.584, 6.958], [2.478, 4.319, 8.398], [-2.19, 8.762, 8.458], [-2.381, 4.372, 8.545], [-6.622, 8.892, 8.599], [0.066, 3.729, 9.29], [0.033, 1.016, 10.172], [-4.309, 8.993, 10.504], [-4.583, 4.806, 10.651], [0.192, 6.152, 10.79], [-6.676, 6.821, 11.404], [-2.419, 6.947, 11.452], [1.973, 3.975, 11.61], [-1.42, 3.122, 11.806], [-5.515, 10.407, 12.95], [-2.151, 9.006, 13.179], [-8.093, 8.79, 13.204], [-3.028, 5.072, 13.408], [-4.868, 7.472, 13.655], [-0.252, 6.641, 13.689], [2.492, 5.566, 14.252], [1.776, 2.785, 15.402], [-3.598, 10.361, 15.503], [-1.474, 3.852, 15.647], [-4.853, 4.892, 15.916], [0.67, 6.061, 16.877], [-0.286, 0.541, 16.798], [-2.614, 7.059, 16.455], [-5.831, 8.154, 16.863], [0.173, 3.286, 18.604], [-5.358, 11.005, 18.547], [-3.091, 4.439, 18.713], [-2.222, 9.677, 18.7], [-0.98, 6.615, 19.801], [2.349, 5.521, 19.737], [-4.34, 7.481, 19.878], [-7.458, 8.725, 19.866], [-1.561, 3.855, 21.894], [1.738, 2.794, 21.708], [-4.807, 4.895, 21.731], [-3.873, 10.284, 21.609]]}}, {"contact_face": "(0001)", "contact_strains_percent": [1.4, -2.4], "area_angstrom2": 95.5, "formula": "Al40Lu51Sb46", "electron_barrier_eV": 0.65, "hole_barrier_eV": 0.92, "interface_energy_J_per_m2": -1.2, "rough_electron_barriers_at_the_semiconductors_upper_and_lower_faces_from_the_field_in_its_middle_eV": [0.76, 0.53], "depth_of_the_deepest_atom_whose_bonding_differs_from_the_bulks_angstrom": 4.6, "k_mesh": [4, 2, 1], "largest_force_eV_per_angstrom": 0.103, "relaxation_settled": true, "thickest_mixed_layer_angstrom": 5.0, "contact_atoms": 51, "contact_atoms_over_3.6_angstrom_from_the_semiconductors": 19, "structure_from_the_learned_potential": {"lattice_angstrom": [[4.37, 4.37, 0.0], [-13.11, 8.74, 0.0], [3.029, -1.194, 40.7]], "species": ["Lu", "Lu", "Lu", "Lu", "Lu", "Lu", "Lu", "Lu", "Lu", "Sb", "Sb", "Sb", "Sb", "Sb", "Lu", "Lu", "Lu", "Lu", "Lu", "Al", "Al", "Al", "Al", "Sb", "Al", "Sb", "Sb", "Sb", "Sb", "Lu", "Al", "Al", "Al", "Al", "Al", "Sb", "Sb", "Sb", "Sb", "Sb", "Al", "Al", "Al", "Al", "Al", "Sb", "Sb", "Sb", "Sb", "Sb", "Al", "Al", "Al", "Al", "Al", "Sb", "Sb", "Sb", "Sb", "Sb", "Al", "Al", "Al", "Al", "Al", "Sb", "Sb", "Sb", "Sb", "Sb", "Al", "Al", "Al", "Al", "Al", "Sb", "Sb", "Sb", "Sb", "Sb", "Al", "Al", "Al", "Al", "Al", "Sb", "Sb", "Sb", "Sb", "Sb", "Al", "Al", "Al", "Al", "Lu", "Lu", "Lu", "Sb", "Sb", "Lu", "Lu", "Lu", "Lu", "Lu", "Lu", "Sb", "Sb", "Sb", "Sb", "Al", "Lu", "Lu", "Lu", "Lu", "Lu", "Lu", "Lu", "Lu", "Lu", "Lu", "Lu", "Lu", "Lu", "Lu", "Lu", "Lu", "Lu", "Lu", "Lu", "Lu", "Lu", "Lu", "Lu", "Lu", "Lu", "Lu", "Lu"], "cartesian_positions_angstrom": [[-7.793, 11.564, -16.487], [-6.943, 5.789, -16.481], [2.686, 5.172, -16.376], [-4.191, 3.491, -16.309], [-5.594, 8.859, -16.362], [1.554, 1.96, -16.312], [-9.07, 8.468, -16.314], [-2.988, 6.704, -16.296], [-0.724, 4.367, -16.159], [-5.138, 6.426, -14.192], [-9.47, 10.928, -14.096], [-9.509, 6.441, -14.114], [-0.735, 2.18, -13.805], [-0.702, 6.451, -13.661], [-11.577, 8.68, -13.406], [-2.951, 8.665, -13.306], [-2.908, 4.376, -13.157], [1.525, 4.219, -13.175], [-7.35, 8.723, -13.13], [-5.405, 6.809, -11.523], [-8.334, 6.274, -11.363], [0.004, 1.199, -11.196], [-2.792, 6.618, -11.071], [-9.584, 8.672, -10.99], [-7.713, 11.726, -10.819], [-6.195, 9.178, -10.226], [1.94, 4.614, -10.242], [-2.183, 4.178, -10.174], [-6.333, 4.562, -10.039], [-10.924, 10.607, -9.199], [4.283, 4.3, -8.751], [-0.096, 4.444, -8.542], [-8.327, 8.706, -8.558], [-4.18, 8.781, -8.49], [-4.191, 4.362, -8.457], [0.002, 2.151, -7.028], [-8.718, 6.585, -6.96], [-8.779, 10.92, -6.993], [-0.008, 6.557, -6.933], [-4.349, 6.578, -6.972], [-6.555, 10.925, -5.408], [-2.185, 6.555, -5.408], [-6.555, 6.555, -5.408], [2.185, 2.185, -5.408], [-2.185, 2.185, -5.408], [-10.925, 8.74, -3.863], [-6.555, 4.37, -3.863], [-6.555, 8.74, -3.863], [2.185, 4.37, -3.863], [-2.185, 4.37, -3.863], [-4.37, 8.74, -2.318], [0.0, 4.37, -2.318], [-4.37, 4.37, -2.318], [-8.74, 8.74, -2.318], [-8.74, 13.11, -2.318], [-8.74, 6.555, -0.772], [0.0, 6.555, -0.772], [-4.37, 6.555, -0.772], [-8.74, 10.925, -0.772], [0.0, 2.185, -0.772], [-2.185, 6.555, 0.772], [2.185, 2.185, 0.772], [-2.185, 2.185, 0.772], [-6.555, 6.555, 0.772], [-6.555, 10.925, 0.772], [-6.555, 4.37, 2.318], [2.185, 4.37, 2.318], [-2.185, 4.37, 2.318], [-6.555, 8.74, 2.318], [-10.925, 8.74, 2.318], [0.0, 4.37, 3.863], [-8.74, 8.74, 3.863], [-8.74, 13.11, 3.863], [-4.37, 4.37, 3.863], [-4.37, 8.74, 3.863], [0.0, 6.555, 5.408], [-8.74, 10.925, 5.408], [0.0, 2.185, 5.408], [-4.37, 6.555, 5.408], [-8.74, 6.555, 5.408], [2.142, 2.224, 6.977], [-6.532, 6.432, 6.954], [-6.544, 11.015, 6.922], [-2.15, 2.116, 6.947], [-2.208, 6.644, 6.922], [-2.414, 4.392, 8.26], [-6.49, 8.751, 8.41], [-11.096, 8.778, 8.564], [2.134, 4.337, 8.635], [-6.346, 4.35, 8.664], [-0.398, 4.985, 9.798], [-8.73, 9.23, 9.98], [-4.268, 8.846, 10.105], [-8.93, 12.174, 10.334], [-3.977, 3.546, 10.631], [-6.183, 11.075, 10.657], [-6.843, 6.819, 10.793], [-0.756, 2.713, 11.31], [-3.85, 6.462, 11.4], [1.664, 4.68, 11.767], [-8.709, 9.281, 12.879], [-12.585, 9.072, 13.028], [-1.576, 5.672, 13.143], [-4.405, 8.964, 13.178], [-5.241, 4.914, 13.615], [-3.311, 2.764, 13.674], [-6.431, 11.181, 13.678], [2.545, 2.653, 13.818], [-6.972, 7.199, 13.917], [-0.316, 3.072, 13.988], [1.853, 5.041, 15.736], [-4.003, 6.695, 16.111], [-8.67, 11.503, 16.174], [-9.636, 8.08, 16.179], [-6.36, 9.111, 16.197], [-1.815, 4.118, 16.22], [-0.726, 7.403, 16.29], [0.859, 1.734, 16.336], [-7.322, 5.477, 16.381], [-5.984, 7.085, 18.907], [-2.613, 7.874, 18.971], [-8.378, 9.509, 18.904], [-4.971, 10.456, 18.94], [2.335, 3.177, 18.867], [-11.72, 8.497, 18.945], [-0.119, 5.438, 18.839], [-1.206, 2.115, 18.888], [-3.651, 4.599, 18.922], [-7.271, 5.54, 21.604], [-4.07, 6.606, 21.61], [-9.773, 8.042, 21.626], [-6.448, 9.078, 21.61], [0.882, 1.763, 21.681], [-8.869, 11.458, 21.632], [-1.62, 4.173, 21.646], [1.888, 5.108, 21.655], [-0.592, 7.404, 21.566]]}, "structure_relaxed_in_r2scan": {"lattice_angstrom": [[4.37, 4.37, 0.0], [-13.11, 8.74, 0.0], [3.005, -1.268, 40.723]], "species": ["Lu", "Lu", "Lu", "Lu", "Lu", "Lu", "Lu", "Lu", "Lu", "Sb", "Sb", "Sb", "Sb", "Sb", "Lu", "Lu", "Lu", "Lu", "Lu", "Al", "Al", "Al", "Al", "Sb", "Al", "Sb", "Sb", "Sb", "Sb", "Lu", "Al", "Al", "Al", "Al", "Al", "Sb", "Sb", "Sb", "Sb", "Sb", "Al", "Al", "Al", "Al", "Al", "Sb", "Sb", "Sb", "Sb", "Sb", "Al", "Al", "Al", "Al", "Al", "Sb", "Sb", "Sb", "Sb", "Sb", "Al", "Al", "Al", "Al", "Al", "Sb", "Sb", "Sb", "Sb", "Sb", "Al", "Al", "Al", "Al", "Al", "Sb", "Sb", "Sb", "Sb", "Sb", "Al", "Al", "Al", "Al", "Al", "Sb", "Sb", "Sb", "Sb", "Sb", "Al", "Al", "Al", "Al", "Lu", "Lu", "Lu", "Sb", "Sb", "Lu", "Lu", "Lu", "Lu", "Lu", "Lu", "Sb", "Sb", "Sb", "Sb", "Al", "Lu", "Lu", "Lu", "Lu", "Lu", "Lu", "Lu", "Lu", "Lu", "Lu", "Lu", "Lu", "Lu", "Lu", "Lu", "Lu", "Lu", "Lu", "Lu", "Lu", "Lu", "Lu", "Lu", "Lu", "Lu", "Lu", "Lu"], "cartesian_positions_angstrom": [[-7.805, 11.557, -16.507], [-6.956, 5.787, -16.435], [2.704, 5.244, -16.358], [-4.185, 3.524, -16.304], [-5.571, 8.825, -16.311], [1.572, 1.994, -16.267], [-9.088, 8.476, -16.251], [-2.982, 6.7, -16.259], [-0.692, 4.409, -16.142], [-5.14, 6.397, -14.141], [-9.429, 10.881, -14.082], [-9.485, 6.417, -14.107], [-0.647, 2.187, -13.781], [-0.67, 6.452, -13.68], [-11.532, 8.617, -13.447], [-2.962, 8.638, -13.273], [-2.841, 4.344, -13.165], [1.574, 4.256, -13.174], [-7.302, 8.743, -13.083], [-5.388, 6.992, -11.442], [-8.326, 6.414, -11.296], [0.13, 1.036, -11.169], [-2.848, 6.684, -10.934], [-9.699, 8.859, -11.011], [-8.107, 11.364, -11.121], [-6.2, 9.355, -10.167], [1.947, 4.626, -10.21], [-2.191, 4.22, -10.152], [-6.293, 4.653, -10.081], [-10.947, 10.679, -9.1], [4.366, 4.21, -8.846], [-0.102, 4.421, -8.537], [-8.392, 8.652, -8.592], [-4.144, 8.671, -8.582], [-4.207, 4.357, -8.45], [-0.019, 2.111, -7.002], [-8.721, 6.51, -6.987], [-8.758, 10.887, -6.982], [-0.006, 6.54, -6.93], [-4.351, 6.556, -6.938], [-6.555, 10.925, -5.408], [-2.185, 6.555, -5.408], [-6.555, 6.555, -5.408], [2.185, 2.185, -5.408], [-2.185, 2.185, -5.408], [-10.925, 8.74, -3.863], [-6.555, 4.37, -3.863], [-6.555, 8.74, -3.863], [2.185, 4.37, -3.863], [-2.185, 4.37, -3.863], [-4.37, 8.74, -2.318], [0.0, 4.37, -2.318], [-4.37, 4.37, -2.318], [-8.74, 8.74, -2.318], [-8.74, 13.11, -2.318], [-8.74, 6.555, -0.772], [0.0, 6.555, -0.772], [-4.37, 6.555, -0.772], [-8.74, 10.925, -0.772], [0.0, 2.185, -0.772], [-2.185, 6.555, 0.772], [2.185, 2.185, 0.772], [-2.185, 2.185, 0.772], [-6.555, 6.555, 0.772], [-6.555, 10.925, 0.772], [-6.555, 4.37, 2.318], [2.185, 4.37, 2.318], [-2.185, 4.37, 2.318], [-6.555, 8.74, 2.318], [-10.925, 8.74, 2.318], [0.0, 4.37, 3.863], [-8.74, 8.74, 3.863], [-8.74, 13.11, 3.863], [-4.37, 4.37, 3.863], [-4.37, 8.74, 3.863], [0.0, 6.555, 5.408], [-8.74, 10.925, 5.408], [0.0, 2.185, 5.408], [-4.37, 6.555, 5.408], [-8.74, 6.555, 5.408], [2.145, 2.2, 6.984], [-6.536, 6.444, 6.968], [-6.543, 10.99, 6.934], [-2.149, 2.159, 6.945], [-2.211, 6.672, 6.918], [-2.401, 4.431, 8.27], [-6.465, 8.746, 8.428], [-11.088, 8.753, 8.574], [2.17, 4.353, 8.566], [-6.366, 4.351, 8.669], [-0.349, 5.05, 9.762], [-8.742, 9.267, 9.981], [-4.205, 8.847, 10.212], [-8.943, 12.114, 10.272], [-3.992, 3.639, 10.642], [-6.178, 11.052, 10.703], [-6.83, 6.945, 10.875], [-0.706, 2.763, 11.298], [-3.884, 6.468, 11.56], [1.74, 4.723, 11.697], [-8.694, 9.353, 12.91], [-12.572, 9.103, 12.952], [-1.58, 5.539, 13.125], [-4.498, 9.03, 13.197], [-5.491, 4.753, 13.495], [-3.361, 2.738, 13.659], [-6.444, 11.248, 13.732], [2.511, 2.726, 13.803], [-7.003, 7.224, 13.96], [-0.415, 2.975, 14.003], [1.978, 5.082, 15.736], [-4.025, 6.672, 15.97], [-8.662, 11.49, 16.155], [-9.576, 8.054, 16.215], [-6.31, 9.104, 16.224], [-1.826, 4.13, 16.24], [-0.716, 7.38, 16.26], [0.937, 1.763, 16.328], [-7.286, 5.447, 16.374], [-5.981, 7.051, 18.919], [-2.608, 7.829, 18.97], [-8.37, 9.504, 18.927], [-4.951, 10.42, 18.997], [2.36, 3.18, 18.917], [-11.721, 8.496, 18.98], [-0.104, 5.433, 18.849], [-1.177, 2.131, 18.941], [-3.648, 4.584, 18.952], [-7.244, 5.523, 21.613], [-4.049, 6.596, 21.654], [-9.726, 8.041, 21.64], [-6.424, 9.042, 21.615], [0.918, 1.775, 21.67], [-8.824, 11.446, 21.643], [-1.6, 4.169, 21.648], [1.917, 5.106, 21.708], [-0.565, 7.387, 21.555]]}}, {"contact_face": "(0001)", "contact_strains_percent": [5.4, 1.4], "area_angstrom2": 57.3, "formula": "Al24Lu29Sb29", "electron_barrier_eV": 0.79, "hole_barrier_eV": 0.78, "interface_energy_J_per_m2": -1.36, "rough_electron_barriers_at_the_semiconductors_upper_and_lower_faces_from_the_field_in_its_middle_eV": [1.07, 0.51], "k_mesh": [4, 4, 1], "largest_force_eV_per_angstrom": 0.109, "relaxation_settled": true, "thickest_mixed_layer_angstrom": 4.0, "contact_atoms": 29, "contact_atoms_over_3.6_angstrom_from_the_semiconductors": 7, "structure_from_the_learned_potential": {"lattice_angstrom": [[4.37, 4.37, 0.0], [-8.74, 4.37, 0.0], [0.444, 1.046, 41.196]], "species": ["Sb", "Lu", "Lu", "Lu", "Lu", "Lu", "Sb", "Sb", "Sb", "Lu", "Lu", "Lu", "Al", "Al", "Al", "Sb", "Sb", "Sb", "Al", "Al", "Al", "Sb", "Sb", "Sb", "Al", "Al", "Al", "Sb", "Sb", "Sb", "Al", "Al", "Al", "Sb", "Sb", "Sb", "Al", "Al", "Al", "Sb", "Sb", "Sb", "Al", "Al", "Al", "Sb", "Sb", "Sb", "Al", "Al", "Al", "Sb", "Sb", "Sb", "Al", "Al", "Sb", "Lu", "Sb", "Lu", "Al", "Lu", "Lu", "Lu", "Lu", "Sb", "Sb", "Lu", "Lu", "Lu", "Lu", "Lu", "Lu", "Lu", "Lu", "Lu", "Lu", "Lu", "Lu", "Lu", "Lu", "Lu"], "cartesian_positions_angstrom": [[-4.581, 2.533, -17.043], [-5.252, 6.968, -16.251], [-0.873, 1.699, -16.198], [-6.852, 4.218, -16.224], [-2.628, 4.625, -16.181], [0.809, 4.438, -15.932], [1.326, 2.06, -14.062], [-2.892, 6.628, -13.958], [-3.067, 2.204, -13.624], [3.417, 4.194, -13.129], [-0.89, 4.317, -13.057], [-5.206, 4.562, -13.014], [1.089, 2.165, -11.394], [-1.599, 2.124, -11.202], [-3.634, 6.561, -11.301], [-6.601, 4.306, -10.205], [-2.179, 4.493, -10.119], [2.175, 4.242, -10.001], [-4.403, 4.361, -8.556], [-4.351, 8.707, -8.464], [-0.042, 4.432, -8.47], [-4.363, 6.516, -6.966], [-0.008, 2.196, -6.981], [-4.372, 2.227, -6.954], [-2.185, 2.185, -5.408], [-2.185, 6.555, -5.408], [2.185, 2.185, -5.408], [-2.185, 4.37, -3.863], [-6.555, 4.37, -3.863], [2.185, 4.37, -3.863], [-8.74, 4.37, -2.318], [0.0, 4.37, -2.318], [-4.37, 4.37, -2.318], [0.0, 2.185, -0.772], [-4.37, 2.185, -0.772], [-4.37, 6.555, -0.772], [-2.185, 6.555, 0.772], [-6.555, 6.555, 0.772], [-2.185, 2.185, 0.772], [-6.555, 4.37, 2.318], [2.185, 4.37, 2.318], [-2.185, 4.37, 2.318], [0.0, 4.37, 3.863], [-4.37, 4.37, 3.863], [0.0, 0.0, 3.863], [-4.37, 2.185, 5.408], [-4.37, 6.555, 5.408], [0.0, 2.185, 5.408], [-6.557, 6.652, 6.949], [-2.175, 2.162, 7.008], [-2.197, 6.506, 6.913], [-6.359, 4.376, 8.389], [-2.046, 4.384, 8.499], [1.835, 4.372, 8.612], [-4.44, 8.645, 9.402], [-4.145, 3.953, 10.116], [-0.148, 2.196, 11.03], [-1.178, 5.184, 11.325], [-4.11, 6.509, 11.252], [-6.678, 4.637, 11.543], [-2.863, 2.325, 11.678], [2.258, 3.9, 11.978], [-4.212, 3.404, 13.961], [-0.738, 2.101, 13.986], [-3.718, 7.396, 14.171], [-1.588, 5.113, 14.42], [-6.426, 5.764, 14.374], [1.617, 4.183, 16.124], [-2.041, 3.224, 16.84], [-1.177, 6.793, 16.957], [0.581, 0.663, 16.859], [-4.559, 5.752, 16.858], [-6.185, 4.422, 19.511], [-2.705, 5.137, 19.477], [0.053, 2.687, 19.384], [3.454, 3.486, 19.394], [-3.404, 1.59, 19.384], [-4.528, 5.93, 22.175], [-1.14, 6.669, 21.911], [1.54, 3.953, 22.269], [0.532, 0.681, 22.113], [-1.955, 3.229, 22.073]]}, "structure_relaxed_in_r2scan": {"lattice_angstrom": [[4.37, 4.37, 0.0], [-8.74, 4.37, 0.0], [0.396, 1.066, 41.261]], "species": ["Sb", "Lu", "Lu", "Lu", "Lu", "Lu", "Sb", "Sb", "Sb", "Lu", "Lu", "Lu", "Al", "Al", "Al", "Sb", "Sb", "Sb", "Al", "Al", "Al", "Sb", "Sb", "Sb", "Al", "Al", "Al", "Sb", "Sb", "Sb", "Al", "Al", "Al", "Sb", "Sb", "Sb", "Al", "Al", "Al", "Sb", "Sb", "Sb", "Al", "Al", "Al", "Sb", "Sb", "Sb", "Al", "Al", "Al", "Sb", "Sb", "Sb", "Al", "Al", "Sb", "Lu", "Sb", "Lu", "Al", "Lu", "Lu", "Lu", "Lu", "Sb", "Sb", "Lu", "Lu", "Lu", "Lu", "Lu", "Lu", "Lu", "Lu", "Lu", "Lu", "Lu", "Lu", "Lu", "Lu", "Lu"], "cartesian_positions_angstrom": [[-4.512, 2.553, -17.048], [-5.248, 7.037, -16.227], [-0.836, 1.758, -16.18], [-6.812, 4.242, -16.198], [-2.62, 4.682, -16.141], [0.827, 4.512, -15.804], [1.366, 2.119, -14.006], [-2.91, 6.701, -13.912], [-3.034, 2.233, -13.581], [3.47, 4.29, -13.159], [-0.959, 4.414, -13.073], [-5.145, 4.599, -13.066], [0.963, 2.048, -11.354], [-1.656, 2.123, -11.139], [-3.752, 6.57, -11.23], [-6.567, 4.251, -10.227], [-2.185, 4.493, -10.087], [2.134, 4.164, -10.064], [-4.404, 4.339, -8.539], [-4.36, 8.685, -8.532], [-0.038, 4.387, -8.472], [-4.368, 6.522, -6.968], [-0.009, 2.155, -6.98], [-4.366, 2.191, -6.945], [-2.185, 2.185, -5.408], [-2.185, 6.555, -5.408], [2.185, 2.185, -5.408], [-2.185, 4.37, -3.863], [-6.555, 4.37, -3.863], [2.185, 4.37, -3.863], [-8.74, 4.37, -2.318], [0.0, 4.37, -2.318], [-4.37, 4.37, -2.318], [0.0, 2.185, -0.772], [-4.37, 2.185, -0.772], [-4.37, 6.555, -0.772], [-2.185, 6.555, 0.772], [-6.555, 6.555, 0.772], [-2.185, 2.185, 0.772], [-6.555, 4.37, 2.318], [2.185, 4.37, 2.318], [-2.185, 4.37, 2.318], [0.0, 4.37, 3.863], [-4.37, 4.37, 3.863], [0.0, 0.0, 3.863], [-4.37, 2.185, 5.408], [-4.37, 6.555, 5.408], [0.0, 2.185, 5.408], [-6.546, 6.639, 6.945], [-2.174, 2.156, 7.008], [-2.194, 6.502, 6.914], [-6.352, 4.367, 8.385], [-1.999, 4.387, 8.479], [1.86, 4.347, 8.594], [-4.42, 8.651, 9.419], [-4.112, 3.985, 10.066], [-0.201, 2.179, 11.015], [-1.294, 5.146, 11.394], [-4.106, 6.548, 11.233], [-6.667, 4.729, 11.571], [-2.945, 2.318, 11.671], [2.247, 3.894, 11.898], [-4.279, 3.395, 14.022], [-0.808, 2.121, 13.954], [-3.64, 7.425, 14.149], [-1.591, 5.06, 14.468], [-6.491, 5.995, 14.339], [1.501, 4.158, 16.199], [-2.112, 3.17, 16.869], [-1.201, 6.726, 16.991], [0.576, 0.64, 16.841], [-4.59, 5.669, 16.834], [-6.102, 4.402, 19.532], [-2.662, 5.18, 19.5], [0.058, 2.683, 19.42], [3.496, 3.512, 19.451], [-3.441, 1.646, 19.452], [-4.552, 5.934, 22.193], [-1.121, 6.665, 21.985], [1.513, 3.982, 22.38], [0.553, 0.633, 22.135], [-1.965, 3.196, 22.097]]}}], "notes_on_the_results": {"notes": ["in cells 1, 2 and 3 the two interfaces together are rich in the semiconductor's anions, as the search could choose among a face's endings and add atoms; a real contact with fewer to draw on could have another barrier", "in all of its cells the two crystals have mixed, so the interface isn't abrupt: the barrier there is that of the mixed layer found, and not of the contact's own crystal and face, and the interface energy includes the heat of that reaction, as far as this thin cell and short search let it go", "the search could add or remove atoms at the chemical potentials given, as if from a reservoir, and the interface energy includes what that gained; had the two crystals been their only source, with pure elements left over, the same cells would give −1.22 J/m², or less if those elements reacted in turn"]}, "run_times": ["structure search with the learned potential PET-MAD, 3 runs (82 to 137 atoms): 490 to 753 s each on 16 vCPUs (AMD EPYC).", "r²SCAN relaxation in our DFT code, 3 runs (82 to 137 atoms): 204 to 1,524 s each on 16 vCPUs (Intel Xeon).", "r²SCAN single point in our DFT code, 3 runs (82 to 137 atoms): 216 to 875 s each on 16 vCPUs (AMD EPYC, Intel Xeon)."]}